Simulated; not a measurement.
{"formula": "VNi14Ge", "space_group": "P4/mmm", "property": "plasma frequency and Fermi velocity", "method": {"name": "r²SCAN", "program": "The DFT code and BoltzTraP2 26.3.1", "known_error": "In our tests on 28 metals, its plasma frequencies missed the measured ones by 13% in the median and were mostly too high, most of all in the magnets Fe and FeSn, at 1.7 and 2.6 times the measured."}, "notes": ["BoltzTraP2 interpolated the bands from 1869 irreducible k-points. The sums over the Fermi surface are at 300 K, without spin–orbit coupling. The plasma frequency is Drude's, unscreened. All electrons are taken to have one mean free path λ, which isn't calculated. Correlations that make electrons heavier are left out.", "These are the figures of the magnetic order that is given, and can change much with that order.", "The remaining notes are on the crystal's structure and ground state.", "r²SCAN can give a metal moments that are too large, or that the real one lacks, and can choose the wrong order."], "structure": {"cell": {"a": 4.967, "c": 6.975}, "sites": [["V", "1a", 0, 0, 0], ["Ni", "1b", 0, 0, 0.5], ["Ni", "1d", 0.5, 0.5, 0.5], ["Ni", "2e", 0, 0.5, 0.5], ["Ni", "2f", 0, 0.5, 0], ["Ni", "8r", 0.249, 0.249, 0.2521], ["Ge", "1c", 0.5, 0.5, 0]], "relaxed_in": "r²SCAN", "starting_structure": "a calculated one from the Alexandria database"}, "values": {"plasma_frequency_eV": 2.85, "rms_fermi_velocity_1e5_m_per_s": 1.63, "resistivity_times_mean_free_path_1e-16_ohm_m2": 13.3, "lowest_plasma_frequency_eV": 2.55, "highest_plasma_frequency_eV": 2.99, "resistivity_times_mean_free_path_along_best_axis_1e-16_ohm_m2": 12.6, "resistivity_times_mean_free_path_along_worst_axis_1e-16_ohm_m2": 14.9, "spin_polarisation_of_current_percent": 27}, "ground_state": {"method": "r²SCAN", "program": "dft", "energy_above_hull_meV_per_atom": 37, "magnetic_order": "ferrimagnetic"}, "notes_on_the_results": {"notes": ["The plasma frequency is 2.99 eV in the ab plane and 2.55 along c, with a root mean square of 2.85.", "The resistivity times λ is 12.6 × 10⁻¹⁶ Ω m² in the ab plane and 14.9 along c, with a harmonic mean of 13.3.", "The mean plasma frequency is 2.28 eV for the majority spin and 1.72 eV for the minority spin, which add in squares. In these sums the two spins have 0.17 and 1.09 states per eV and atom, with root-mean-square velocities of 3.58 and 1.06 × 10⁵ m/s. With one relaxation time, the current's spin polarisation is 27%, in favour of the majority spin."]}, "run_times": {"this_property": ["r²SCAN single point with band energies, 21 runs (16 atoms, 1,210 k-points, spin-polarised): from 38 s to 87 s (both of those: bands at 160 k-points) on 16 vCPUs, summing to 19 min.", "BoltzTraP2, band interpolation and Boltzmann transport, 5 runs (16 atoms, 25 bands): from 5 s (60 irreducible k-points) to 34 s (1,869 irreducible k-points) on 4 vCPUs (AMD EPYC), summing to 62 s.", "Together these used 5.1 vCPU-hours."]}}